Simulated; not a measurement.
{"formula": "La4FeIn", "space_group": "Immm", "property": "relaxed structure and formation energy", "method": {"name": "r²SCAN", "program": "dft", "known_error": "On magnetic metals in our tests, it missed measured formation enthalpies by 0.08 eV per atom and volumes by 2% on average. Its competing phases and elements may have used any of our builds. Put on one zero, their energies agreed within 0.13 meV per atom in nine of ten, but about one magnetic run in fifty ended in another state."}, "notes": ["A learned potential took the relaxation's first steps, and DFT finished it. No distortion of lower symmetry was looked for, except any that an order of spins or orbitals brings, so the crystal may be unstable against one.", "The hull is built from a list of measured and predicted phases of these elements, in the same method. Most of those were relaxed by a learned potential and then loosely by DFT, which in a few left the potential's cell as it was.", "In our tests the cohesive energies of 22 transition metals missed by 0.4 eV per atom on average, and a compound carries its elements' errors in proportion.", "The states at the Fermi level are averaged over about 0.1 eV.", "A label such as La1 counts that element's sites, in the structure's order.", "The formation energy is relative to double hcp La, ferromagnetic bcc Fe and tetragonal In.", "Our list of phases has no other structure of this formula, so none was compared.", "r²SCAN puts the magnetic metals Cr, Fe and Co too low in energy beside many of their compounds, so one that has been made can seem unstable, most of all where that element is among its competing phases. In our tests, the formation energies of CoSb, Co₂P, Zr₂Co, HfCo₂, FeGe, FeSi and Cr₃Si lay about 0.1 to 0.2 eV per atom above measured ones, but those of Pt's alloys with Cr or Fe (CrPt₃, FePt, FePt₃ and Fe₃Pt) lay about as far below.", "r²SCAN can give a metal moments that are too large, or that the real one lacks, and can choose the wrong order."], "caution": "Some of these results are doubtful; see the notes after them.", "structure": {"cell": {"a": 6.139, "b": 7.406, "c": 16.046}, "sites": [["La", "4g", 0, 0.2771, 0], ["La", "4i", 0, 0, 0.19], ["La", "8l", 0, 0.2359, 0.3797], ["Fe", "4e", 0.3109, 0, 0], ["In", "4j", 0.5, 0, 0.3054]], "relaxed_in": "r²SCAN", "before_relaxation": {"source": "a calculated one from the Alexandria database", "space_group": "C2/m", "cell": {"a": 17.392, "b": 7.221, "c": 6.132, "beta": 109.58}, "sites": [["La", "4g", 0, 0.2415, 0], ["La", "4i", 0.3047, 0, 0.7891], ["La", "8j", 0.1179, 0.2466, 0.6109], ["Fe", "4i", 0.4629, 0, 0.6405], ["In", "4i", 0.1927, 0, 0.1922]]}}, "values": {"formation_energy_eV_per_atom": -0.183, "energy_above_hull_meV_per_atom": 78, "cohesive_energy_eV_per_atom": 3.98, "band_gap_eV": 0.0, "states_at_fermi_level_per_eV_per_atom": 0.79, "unenhanced_sommerfeld_coefficient_mJ_per_K2_per_mol_of_atoms": 1.86, "density_g_per_cm3": 6.61, "volume_Å3_per_atom": 30.4, "magnetic_order": "antiferromagnetic", "kind_of_order_is_decided_in_this_method": true, "net_moment_μB_per_formula_unit": 0.0, "dimensions_of_bonding": 3, "is_polar": false, "nearest_neighbours_Å": {"Fe–Fe": 2.32, "La–Fe": 2.8, "La–La": 3.3, "La–In": 3.53}, "neighbours": {"La1": "2 Fe at 2.80 Å (86° apart), 7 La (1 at 3.30, 4 at 3.63 and 2 at 3.68 Å) and 2 In at 3.53 Å", "La2": "8 La (2 at 3.51, 2 at 3.68 and 4 at 3.81 Å), 4 In (2 at 3.59 and 2 at 3.70 Å) and 2 Fe at 3.60 Å", "La3": "2 Fe at 2.98 Å (46° apart), 8 La at 3.49 to 3.91 Å and 3 In (1 at 3.56 and 2 at 3.73 Å)", "Fe": "1 Fe at 2.32 Å and 8 La (2 at 2.80, 4 at 2.98 and 2 at 3.60 Å)", "In": "12 La at 3.53 to 3.73 Å [anticuboctahedron]"}, "lowest_mixture_of_other_formulas": [{"formula": "La3In", "space_group": "P6_3/mmc", "share_of_atoms": 0.667, "formation_energy_eV_per_atom": -0.392, "structure_is_by_analogy": true}, {"formula": "Fe", "share_of_atoms": 0.167}, {"formula": "La", "share_of_atoms": 0.167}], "energy_above_that_mixture_meV_per_atom": 78}, "notes_on_the_results": {"notes": ["The crystal's relaxation moved far from the starting structure.", "The crystal's relaxation began in space group C2/m with 12 atoms in the primitive cell, and ended within 0.03 Å of the higher symmetry of space group Immm.", "The La₃In in the mixture lies 6 meV per atom below a measured form, which is in space group Pm-3m (COD 1538828).", "In its magnetic order, a distortion strains the crystal by up to 0.3% and shifts atoms by up to 0.05 Å, which is averaged out in the structure that is given."]}, "run_times": {"relaxation_and_ground_state": ["The learned potential PET-OMat, first guess at the structure, which DFT may not use (12 atoms): 9 s on 4 vCPUs (AMD EPYC).", "r²SCAN single point, 2 runs (12 atoms): 21 s (128 k-points, light settings) and 39 s (32 k-points, spin-polarised) on 4 vCPUs (AMD EPYC).", "r²SCAN single point, 19 runs (spin-polarised): from 13 s (12 atoms, 128 k-points, light settings) to 41 s (24 atoms, 64 k-points, light settings) on 16 vCPUs (AMD EPYC), summing to 8.1 min.", "r²SCAN relaxation, 5 runs (spin-polarised): from 70 s (12 atoms, 120 k-points, 6 steps) to 2.9 min (24 atoms, 64 k-points, 7 steps) on 16 vCPUs (AMD EPYC), summing to 9.0 min.", "r²SCAN single point with band energies (24 atoms, 128 k-points, bands at 200 k-points, spin-polarised): 5.4 min on 16 vCPUs (AMD EPYC).", "Together these used 6.1 vCPU-hours."]}}